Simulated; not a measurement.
{"formula": "HgSn2Bi2", "space_group": "P4/mbm", "property": "electric field gradients and quadrupole couplings", "method": {"name": "r²SCAN+rVV10", "program": "dft", "known_error": "These runs use's own PAW data, which differ from the ground state's."}, "notes": ["Spin–orbit coupling is left out, which can move the gradients at and beside Hg, Sn and Bi. In our tests it moved some heavy elements' by next to nothing, and Bi's in Bi₂Se₃ by over half.", "We haven't compared a gradient at Hg with measurement, so the known error doesn't cover it."], "caution": "Some of these results are doubtful; see the notes after them.", "values": {"sites": {"Hg": {"Vzz_1e21_V_per_m2": 7.0, "asymmetry": 0.0, "isotope": "201Hg", "quadrupole_coupling_size_MHz": 65.5, "highest_NQR_line_MHz": 32.7}, "Sn": {"Vzz_1e21_V_per_m2": 3.45, "asymmetry": 0.01}, "Bi": {"Vzz_1e21_V_per_m2": -22.7, "asymmetry": 0.18, "Vzz_axis": "at right angles to c", "isotope": "209Bi", "quadrupole_coupling_size_MHz": 231, "highest_NQR_line_MHz": 38.5}}}, "structure": {"cell": {"a": 8.715, "c": 3.931}, "sites": [["Hg", "2a", 0, 0, 0], ["Sn", "4g", 0.1436, 0.6436, 0], ["Bi", "4h", 0.3533, 0.8533, 0.5]], "relaxed_in": "r²SCAN+rVV10", "starting_structure": "a calculated one from the Alexandria database"}, "ground_state": {"method": "r²SCAN+rVV10", "program": "dft", "energy_above_hull_meV_per_atom": 153, "magnetic_order": "none"}, "notes_on_the_results": {"notes": ["The gradients are for atoms at rest. Vzz is the tensor's principal value of largest size. A coupling is the size of eQVzz/h, for the isotope's tabulated quadrupole moment Q (Stone, IAEA, INDC(NDS)-0833, 2021, and for Bi arXiv:2503.19488).", "At Bi, a coarser mesh of k-points changes the gradient by 12%.", "By Löwdin's projections in the DFT code, Bi's p orbital along the axis of Vzz holds 1.16 electrons, and the two across it 0.99 each on average. These counts move charge from anions to cations, so they compare only between sites with like neighbours, and to about 0.03 electron. In our tests an imbalance of under 0.2 electron followed the gradient poorly.", "At Hg and Sn, a coarser mesh of k-points may change the gradient by up to a quarter, or by 0.04 × 10²¹ V/m² where it is small."]}, "run_times": {"this_property": ["r²SCAN+rVV10 single point with electric field gradients (10 atoms, 1,300 k-points): 56 s on 4 vCPUs (Intel Xeon).", "r²SCAN+rVV10 single point with electric field gradients on a coarser k-mesh as a check (10 atoms, 648 k-points): 64 s on 4 vCPUs (Intel Xeon).", "r²SCAN+rVV10 single point (10 atoms, 288 k-points): 38 s on 4 vCPUs (AMD EPYC).", "Together these used 11 vCPU-minutes."]}}